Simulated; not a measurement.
{"step": "SiHOCH(CH3)2* → SiOCH(CH3)2* + H*", "face": "C54-TiSi₂(111)", "about": "Part of a network of reactions for the thermal atomic layer deposition of TiSi2 on itself. The slab was cut from the crystal at rev-vdW-DF2's lattice (a = 4.805, b = 8.267, c = 8.541 Å), and is 6.9 Å thick, with its lowest 42% of atoms held and Si outermost. In rev-vdW-DF2 it had the lowest surface energy of 26 endings of 9 low-index faces that aren't polar, each in its smallest cell, at chemical potentials midway between those of the film's equilibria with its two neighbouring solids. In rev-vdW-DF2's tests of this slab with Cl, CO and an adatom, a finer k-mesh than the energies' moved an energy of adsorption by up to 0.01 eV (1.1%), a wider cell (where the site was the same) by 0.006 eV (0.5%), and more held layers by 0.04 eV (3.5%), where the percentages are of those energies' mean size. The film is taken to be this form of the crystal, though it may grow in another, or be amorphous.", "method": "Plane-wave PAW DFT in our DFT code. rev-vdW-DF2 made the structures and vibrations, from starts that learned potentials proposed, and r²SCAN+rVV10, optB88-vdW and RPBE are single points on those structures. optB88-vdW is close kin to rev-vdW-DF2, so their agreement shows little, and RPBE has no dispersion, so it binds large fragments too weakly. A star marks what is adsorbed. Each fragment is alone in its cell on a clean face, where a film that grows is crowded and rough. Energies are electronic, with no zero-point energy unless they say so. The slab is Ti24Si48, with its lowest 30 atoms held, in a cell of 1.36 nm² by 25 Å, with a dipole correction. Its k-mesh is 2×2 shifted for structures and 3×3 for energies, which are extrapolated from a Gaussian smearing of 0.2 eV. Each energy had a search for lower electronic states. rev-vdW-DF2's also tested for a magnet, and the other methods have spin only where it found one. Wavenumbers are with the slab held still, so by the reduced mass the stretch of a bond to one of its atoms is too low, by up to about half where that atom is much the lighter. Reactants and products are each at their lowest found, and apart, from runs that aren't among those timed here. Atoms count as bonded within 1.22 times the sum of their covalent radii plus 0.1 Å, and hollows of different stacking aren't told apart.", "search": "The learned potential PET-MAD began 18 scans and 40 guesses with the bonds half made, and refined the lowest, which it also tried at 24 other places. Another learned potential climbed from 32 copies of the lowest tops. DFT tried 4 of the lowest paths, and a lower one may exist. Moves between sites and conformers are taken to be faster than the step. One calculator jumped between all these structures, which is the likely cause of any warning on its trajectory's energy.", "known_errors": ["Against 15 barriers of small molecules on Ru, Rh, Ir and NiAl, derived from measurements (three are those of functionals that match molecular beams, one of them RPBE), the mean absolute error was 0.41 eV (46% of the mean size) in rev-vdW-DF2, 0.50 (55%) in r²SCAN+rVV10, 0.35 (39%) in optB88-vdW and 0.16 (18%) in RPBE. On average rev-vdW-DF2 put the 7 from the gas 0.56 eV (77%) too low, the 5 splittings on the surface 0.29 eV (31%) too low and the 3 recombinations 0.28 eV (22%) too high. In rev-vdW-DF2, 29 differences between them of over 0.2 eV (0.87 on average) were 58% off, and 86% had the right sign. So rev-vdW-DF2 missed our pass mark (0.2 eV and 25%, with differences under 50% off and 85% right in sign). RPBE met it. Trends between faces are barely tested. No measured case had a halogen, a precursor or a large ligand, or was on Mo or a silicide.", "A random 162 steps were searched again on PET-MAD alone, about three times as hard and from another seed. In rev-vdW-DF2 its top was over 0.1 eV lower (about 14% of a typical barrier) in 24, and that much higher in 11. Only 10 of the lower ones were converged saddles that lead to the products, and those were at most 0.5 eV lower.", "As a test of the program alone, VASP made r²SCAN+rVV10 single points on the same structures for 1099 steps of smaller fragments without spin. Its barriers differed from our DFT code's by a mean 0.004 eV (0.6% of their mean size), and by at most 0.03."], "outcome": "The top is a saddle that was converged on DFT's forces, with a negative curvature along its mode. DFT relaxations from its two sides gave the structures before and after it. Those could stop at 0.05 eV/Å, so either may be a shelf and no true minimum.", "top_above_the_reactants_eV": {"rev-vdW-DF2": 0.56, "r²SCAN+rVV10": 0.67, "optB88-vdW": 0.68, "RPBE": 0.71, "range": "0.15 eV, 23% of their mean size (0.12 eV without RPBE)"}, "reaction_energy_eV": {"rev-vdW-DF2": 0.1, "r²SCAN+rVV10": 0.16, "optB88-vdW": 0.21, "RPBE": 0.26, "range": "0.16 eV, 88% of their mean size (0.11 eV without RPBE)", "signs": "agree"}, "rates": {"about": "By transition-state theory, at kT/h over the highest in free energy of the top and the two sides, with no tunnelling, diffusion or count of equivalent paths. Where two fragments meet, a constant is per site, and is to be multiplied by both coverages. The adsorbate's atoms vibrate harmonically on a rigid slab, with imaginary modes and those under 50 cm⁻¹ raised to that, which understates the entropy of what is loosely bound.", "°C": [200, 300, 400], "forward": {"rev-vdW-DF2_zero_point_change_to_the_top_eV": -0.09, "rev-vdW-DF2_prefactor_over_the_top_at_300_°C_per_s": "6.9e+12", "log10_rate_constant_per_s": {"rev-vdW-DF2": [7.8, 8.7, 9.4], "r²SCAN+rVV10": [6.6, 7.8, 8.6], "optB88-vdW": [6.5, 7.6, 8.5], "RPBE": [6.1, 7.4, 8.2], "range": [1.7, 1.3, 1.2], "range_without_RPBE": [1.3, 1.1, 0.9]}}, "backward": {"rev-vdW-DF2_zero_point_change_to_the_top_eV": -0.06, "rev-vdW-DF2_prefactor_over_the_top_at_300_°C_per_s": "1.2e+13", "log10_rate_constant_per_s": {"rev-vdW-DF2": [8.8, 9.6, 10.2], "r²SCAN+rVV10": [8.3, 9.2, 9.8], "optB88-vdW": [8.6, 9.4, 10.0], "RPBE": [8.8, 9.6, 10.2], "range": [0.5, 0.4, 0.4], "range_without_RPBE": [0.5, 0.4, 0.4]}}}, "in_rev-vdW-DF2": {"apart": {"SiHOCH(CH3)2*": "Si to 2 Si and 1 Ti", "SiOCH(CH3)2*": "Si to 3 Si and 2 Ti", "H*": "H to 1 Si and 1 Ti"}, "along_the_path": {"before": {"eV_against_the_top_on_the_structures_mesh": -0.23, "parting_Si12–H13_Å": 1.65, "bonded": "Si to 3 Si and 2 Ti; H to 1 Ti"}, "top": {"eV_against_the_top_on_the_structures_mesh": 0.0, "parting_Si12–H13_Å": 2.35, "bonded": "Si to 3 Si and 2 Ti; H to 1 Ti"}, "after": {"eV_against_the_top_on_the_structures_mesh": -0.43, "parting_Si12–H13_Å": 3.33, "bonded": "Si to 3 Si and 2 Ti; H to 1 Si and 1 Ti"}}, "at_the_top": {"bonds_to_the_slab_Å": {"Si12–Si(s)": [2.37, 2.61, 2.8], "Si12–Ti(s)": [2.51, 2.64], "H13–Ti(s)": [1.79]}, "own_bonds_Å": {"C1–C5": 1.52, "C5–C7": 1.52, "C5–O11": 1.45, "O11–Si12": 1.64}, "bader_charge_e": -0.47, "bader_charges_e": {"C1": 0.03, "C5": 0.47, "C7": 0.03, "O11": -1.35, "Si12": 0.7}, "work_function_eV": {"clean": 4.68, "with_it": 4.36}, "d_band_centre_of_the_bonded_atoms_when_clean_eV": 1.08, "largest_move_of_a_slab_atom_Å": 0.7, "wavenumbers_cm-1": "453i 34 49 52 100 138 165 219 239 252 285 348 413 423 459 706 870 904 917 986 1085 1127 1157 1315 1321 1350 1366 1426 1431 1439 1454 1458 2844 2943 2947 3013 3018 3021 3025", "structure_Å": "C1 0.00 0.00 3.56; H2 0.83 -0.10 4.27; H3 -0.95 -0.08 4.11; H4 0.05 -0.83 2.84; C5 0.08 1.34 2.84; H6 -0.75 1.40 2.10; C7 0.01 2.53 3.77; H8 0.83 2.50 4.50; H9 -0.95 2.54 4.31; H10 0.09 3.47 3.20; O11 1.33 1.42 2.12; Si12 1.60 1.02 0.56; H13 3.94 1.02 0.80; Ti(s) 0.65 1.83 -1.77; Ti(s) 3.60 1.02 -0.95; Si(s) 2.48 3.41 -0.62; Si(s) -0.20 -0.40 -0.68; Si(s) 2.29 -1.20 0.08"}}, "run_times": ["a search for a fragment's poses with the learned potential PET-MAD (85 atoms): 535 s on 16 vCPUs (AMD EPYC).", "a search for a step's saddles with the learned potential PET-MAD (85 atoms): 1,431 s on 16 vCPUs (AMD EPYC).", "rev-vdW-DF2 search for a saddle and its ends in our DFT code, with the learned potential PET-MAD choosing the steps, 2 runs (85 atoms): 341 to 3,448 s each on 16 vCPUs (AMD EPYC, Intel Xeon).", "rev-vdW-DF2 relaxation of a slab in our DFT code (72 atoms): 25 s on 16 vCPUs (AMD EPYC).", "rev-vdW-DF2 single point on a slab in our DFT code, with a search for lower electronic states, 3 runs (72 to 85 atoms): 14 to 272 s each on 16 vCPUs (AMD EPYC).", "r²SCAN+rVV10 single point on a slab in our DFT code, with a search for lower electronic states, 2 runs (72 to 85 atoms): 85 to 154 s each on 16 vCPUs (AMD EPYC).", "optB88-vdW single point on a slab in our DFT code, with a search for lower electronic states, 2 runs (72 to 85 atoms): 27 to 52 s each on 16 vCPUs (AMD EPYC, Intel Xeon).", "RPBE single point on a slab in our DFT code, with a search for lower electronic states, 2 runs (72 to 85 atoms): 19 to 100 s each on 16 vCPUs (AMD EPYC, Intel Xeon).", "searches for saddles and their ends with a learned potential, and not DFT (85 atoms): 27 s on one shared H100.", "rev-vdW-DF2 force constants of an adsorbate by finite differences in our DFT code, 3 runs (85 atoms): 304 to 724 s each on 16 vCPUs (AMD EPYC, Intel Xeon)."]}